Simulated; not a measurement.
{"formula": "BiScGeO5", "space_group": "C2/c", "property": "band gap", "method": {"name": "HSE06, without phonons or spin–orbit coupling, but for the values that name the coupling", "program": "dft", "known_error": "In our tests on 56 compounds of Tl, Pb or Bi, HSE06 without spin–orbit coupling missed the measured gap by 0.5 eV on average, and was usually too wide."}, "notes": ["HSE06's band edges were sought on its k-mesh, at points where the ground state's bands lie at or near their edges, and where its own levels pointed to a narrower gap. So a place that symmetry doesn't fix is usually taken from those bands, and is only rough.", "The change that spin–orbit coupling makes to the gap is from HSE06 made self-consistent with it.", "In our tests on 16 gaps under 4 eV, HSE06 with the coupling was 0.2 eV narrower than measured on average, and it can be 1 eV narrower in an ionic crystal.", "Coordinates of k are in the reciprocal axes of the conventional cell."], "structure": {"cell": {"a": 6.782, "b": 9.341, "c": 7.259, "beta": 112.68}, "sites": [["Bi", "4e", 0, 0.3145, 0.25], ["Sc", "4a", 0, 0, 0], ["Ge", "4e", 0, 0.6749, 0.25], ["O", "4e", 0, 0.0904, 0.25], ["O", "8f", 0.1152, 0.2146, 0.6173], ["O", "8f", 0.1839, 0.4321, 0.9323]], "relaxed_in": "r²SCAN", "starting_structure": "a calculated one from the Alexandria database"}, "values": {"band_gap_eV": 3.75, "gap_type": "indirect", "valence_top_at": "Γ", "conduction_bottom_at": "near k = (0.29, 0, −0.33)", "least_direct_gap_eV": 3.83, "least_direct_gap_at": "near k = (0.23, 0, −0.29)", "band_gap_with_spin_orbit_eV": 3.39, "least_direct_gap_with_spin_orbit_eV": 3.46}, "ground_state": {"method": "r²SCAN", "program": "dft", "energy_above_hull_meV_per_atom": 45, "band_gap_eV": 3.0, "band_gap_with_spin_orbit_eV": 2.65, "magnetic_order": "none"}, "run_times": {"this_property": ["HSE06 single point with band energies, 2 runs (16 atoms): 21 s (3×3×3 k-mesh, bands at 2 k-points) and 22 s (24 k-points, bands at 4 k-points) on 16 vCPUs (AMD EPYC).", "HSE06+SOC single point with band energies (16 atoms, 3×3×3 k-mesh, bands at 2 k-points): 1.9 min on 16 vCPUs (AMD EPYC).", "Together these used 43 vCPU-minutes."]}}